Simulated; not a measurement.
{"formula": "Hf5Pd3", "space_group": "P4/mmm", "property": "relaxed structure and formation energy", "method": {"name": "r²SCAN", "program": "dft", "known_error": "On alloys and other crystals with few anions or none in our tests, it missed measured formation enthalpies by 0.05 eV per atom and volumes by 1.5% on average. Its competing phases and elements may have used any of our builds. Put on one zero, their energies agreed within 0.13 meV per atom in nine of ten, but about one magnetic run in fifty ended in another state."}, "notes": ["A learned potential took the relaxation's first steps, and DFT finished it. No distortion of lower symmetry was looked for, except any that an order of spins or orbitals brings, so the crystal may be unstable against one.", "The values with spin–orbit coupling rest on a further run, with no atom moved. All the others leave it out.", "The hull is built from a list of measured and predicted phases of these elements, in the same method. Most of those were relaxed by a learned potential and then loosely by DFT, which in a few left the potential's cell as it was.", "In our tests the cohesive energies of 22 transition metals missed by 0.4 eV per atom on average, and a compound carries its elements' errors in proportion.", "The states at the Fermi level are averaged over about 0.1 eV.", "A label such as Hf1 counts that element's sites, in the structure's order.", "The formation energy is relative to hcp Hf and fcc Pd (ferromagnetic in r²SCAN, unlike the real metal; the moments lower that metal by about 10 meV per Pd atom).", "Our list of phases has no other structure of this formula, so none was compared."], "structure": {"cell": {"a": 3.266, "c": 14.312}, "sites": [["Hf", "1a", 0, 0, 0], ["Hf", "2g", 0, 0, 0.2401], ["Hf", "2h", 0.5, 0.5, 0.3805], ["Pd", "1b", 0, 0, 0.5], ["Pd", "2h", 0.5, 0.5, 0.1139]], "relaxed_in": "r²SCAN", "before_relaxation": {"source": "a calculated one from the Alexandria database", "space_group": "P4/mmm", "cell": {"a": 3.276, "c": 14.373}, "sites": [["Hf", "1a", 0, 0, 0], ["Hf", "2g", 0, 0, 0.241], ["Hf", "2h", 0.5, 0.5, 0.3803], ["Pd", "1b", 0, 0, 0.5], ["Pd", "2h", 0.5, 0.5, 0.1167]]}}, "values": {"formation_energy_eV_per_atom": -0.527, "energy_above_hull_meV_per_atom": 30, "cohesive_energy_eV_per_atom": 6.04, "band_gap_eV": 0.0, "states_at_fermi_level_per_eV_per_atom": 0.73, "unenhanced_sommerfeld_coefficient_mJ_per_K2_per_mol_of_atoms": 1.73, "density_g_per_cm3": 13.18, "volume_Å3_per_atom": 19.08, "magnetic_order": "none", "formation_energy_with_spin_orbit_eV_per_atom": -0.529, "band_gap_with_spin_orbit_eV": 0.0, "states_at_fermi_level_with_spin_orbit_per_eV_per_atom": 0.72, "dimensions_of_bonding": 3, "is_polar": false, "nearest_neighbours_Å": {"Hf–Pd": 2.83}, "neighbours": {"Hf1": "8 Pd at 2.83 Å and 6 Hf (4 at 3.27 and 2 at 3.44 Å)", "Hf2": "4 Pd at 2.93 Å and 9 Hf (4 at 3.06, 4 at 3.27 and 1 at 3.44 Å)", "Hf3": "4 Pd at 2.87 Å and 9 Hf (4 at 3.06, 4 at 3.27 and 1 at 3.42 Å)", "Pd1": "8 Hf at 2.87 Å and 4 Pd at 3.27 Å", "Pd2": "8 Hf (4 at 2.83 and 4 at 2.93 Å) and 5 Pd (1 at 3.26 and 4 at 3.27 Å)"}, "lowest_mixture_of_other_formulas": [{"formula": "Hf2Pd", "space_group": "I4/mmm", "share_of_atoms": 0.75, "formation_energy_eV_per_atom": -0.514, "structure_is_from": "the Materials Project"}, {"formula": "HfPd", "space_group": "Cmcm", "share_of_atoms": 0.25, "formation_energy_eV_per_atom": -0.684, "structure_is_from": "the Materials Project"}], "energy_above_that_mixture_meV_per_atom": 30}, "notes_on_the_results": {"notes": ["The relaxed crystal is itself among the listed phases, one from Alexandria.", "No lower state came from starting with parallel or opposed spins."]}, "run_times": {"relaxation_and_ground_state": ["The learned potential PET-MAD, first guess at the structure, which DFT may not use (8 atoms): 8 s on 4 vCPUs (AMD EPYC).", "r²SCAN single point, 9 runs: from 6 s (8 atoms, 256 k-points, light settings) to 46 s (16 atoms, 128 k-points, spin-polarised, light settings) on 4 vCPUs, summing to 4.2 min.", "r²SCAN single point (8 atoms, 576 k-points): 2 s on one H100 GPU.", "r²SCAN relaxation (8 atoms, 256 k-points, 4 steps): 21 s on 4 vCPUs (Intel Xeon 6975P-C).", "r²SCAN single point with band energies (8 atoms, 288 k-points, bands at 162 k-points): 18 s on 4 vCPUs (AMD EPYC 9R45).", "r²SCAN single point with density of states (8 atoms, 162 k-points, 1,296-point k-mesh for the density of states): 11 s on 4 vCPUs (Intel Xeon 6975P-C).", "r²SCAN+SOC single point with density of states (8 atoms, 162 k-points, 1,296-point k-mesh for the density of states): 5 s on one H100 GPU.", "Together these used 21 vCPU-minutes and 7 s of an H100."]}}